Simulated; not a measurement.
{"material": "amorphous Si₆₅Mg₃₅ oxide", "family": "silicate, aluminate and oxynitride glasses", "design": {"Al": 0, "Mg": 35, "Sr": 0, "La": 0, "Y": 0, "Sc": 0, "Ta": 0, "Ti": 0, "nitrogen": 0}, "nominal_atomic_percent": {"Si": 24.53, "Mg": 13.21, "O": 62.26}, "method": "A learned potential (a NEP fitted to r²SCAN) cooled 16 melts of about 400 atoms from 3990 K at 7 K/ps in LAMMPS. Anions were kept from pairing in the melts, and any percentage of N in the name is of the anions. The densities and neighbours are the potential's, at 300 K, over the 16 that stayed amorphous. The mean coordination counts the anions around a cation, which lie within 2.7 Å of Mg and 2.1 Å of Si. The neighbours are counted in the same way. The rest are means over small cells, which the potential quenched faster. r²SCAN in the DFT code relaxed the atoms without spin, in a cell whose volume the potential had set, and HSE06 was run on the result. A gap lies between a cell's highest filled and lowest empty levels at Γ, so tail and defect states count. The formation energy is from the elements' crystals and O₂ and N₂ molecules, with no correction. The quench is many orders of magnitude faster than any real melt's, and the glass has no hydrogen or pores, so a deposited film may be denser or lighter. This composition may crystallise or unmix when it is really melted.", "check_against_measurements": {"summary": "This method's density was compared with 56 measurements on bulk silicate, aluminate and oxynitride glasses, of which 23 were new after the potential's last refit. It was 4% low on average and 11% low at worst, in the only glass with Ta, and a change between two glasses was off by 3.7% (root mean square). Only one glass had Ti, and every one with nitrogen also had Mg, Sr, Sc, Y or La. The number density is the same quantity over the known mean mass, so it has the same errors. No deposited film was compared, and nor was any gap, formation energy or coordination number.", "properties": {"density": {"bar": "met", "least_change_taken_as_resolved": "8%"}, "number density": {"bar": "met", "least_change_taken_as_resolved": "8%"}}}, "density_g_per_cm3": {"mean": 2.453, "standard_error": 0.01}, "atoms_per_nm3": {"mean": 73.641, "standard_error": 0.293}, "mean_coordination": {"mean": 4.219, "standard_error": 0.009}, "formation_energy_ev_per_atom": {"mean": -2.91, "standard_error": 0.005}, "r2scan_gap_ev": {"mean": 4.391, "standard_error": 0.129}, "hse06_gap_ev": {"mean": 5.5, "standard_error": 0.131}, "each_glass_density_g_per_cm3": [2.487, 2.415, 2.432, 2.443, 2.475, 2.484, 2.435, 2.402, 2.485, 2.453, 2.545, 2.461, 2.381, 2.438, 2.441, 2.471], "neighbours": {"Mg": {"O": {"number": 4.62, "distance_angstrom": 2.076}}, "Si": {"O": {"number": 4.003, "distance_angstrom": 1.629}}}, "small_cells": {"asked": 6, "relaxed": 6, "with_hse06": 6, "whose_relaxation_ended_early": 0, "with_crystalline_order": 0}, "run_times": ["a learned potential's quench at 7 K/ps in LAMMPS, 4 melts to a run, 4 runs (400 atoms): 3,318 to 5,783 s each on 4 vCPUs (AMD EPYC, Intel Xeon).", "a learned potential's quench of 6 small cells in LAMMPS (82 atoms): 299 s on 4 vCPUs (AMD EPYC).", "r²SCAN relaxation, 6 runs (80 to 82 atoms): 14 to 59 s each on 16 vCPUs (AMD EPYC, Intel Xeon).", "r²SCAN single point, 6 runs (80 to 82 atoms): 4 to 10 s each on 16 vCPUs (AMD EPYC).", "HSE06 single point, 6 runs (80 to 82 atoms): 12 to 22 s each on 16 vCPUs (AMD EPYC)."]}